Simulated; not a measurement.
{"formula": "Tl2PbHfS4", "space_group": "C2/c", "property": "spin–orbit splittings at the band edges", "method": {"name": "r²SCAN with spin–orbit coupling", "program": "dft", "known_error": "In our tests on 11 semiconductors with no atom heavier than tellurium, r²SCAN's split-off energies were typically 5% under the measured ones (in Carrier and Wei, arXiv:cond-mat/0403409), while its gaps are usually too narrow, and its spin splittings have had only one test against measurement (Sakano et al., arXiv:1205.3005)."}, "notes": ["The bands, and so the gap, were made self-consistent with spin–orbit coupling, with no atom moved.", "The crystal has an inversion, which with time reversal keeps every level twofold, so no band's spins are split.", "Coordinates of k are in the reciprocal axes of the conventional cell.", "The remaining notes are on the crystal's structure and ground state.", "Without spin–orbit coupling, the gap in r²SCAN+rVV10 of a compound of Pb, Bi or Po can be far wider than the real one, as it is in PbTe and Bi₂Te₃.", "With spin–orbit coupling a gap in r²SCAN+rVV10 is usually too narrow, so it needn't be nearer the real one than the gap without."], "structure": {"cell": {"a": 15.463, "b": 8.229, "c": 6.722, "beta": 109.24}, "sites": [["Tl", "8f", 0.2491, 0.1257, 0.2307], ["Pb", "4e", 0, 0.8769, 0.25], ["Hf", "4e", 0, 0.3791, 0.25], ["S", "8f", 0.0958, 0.3976, 0.0029], ["S", "8f", 0.1068, 0.1639, 0.4635]], "relaxed_in": "r²SCAN+rVV10", "starting_structure": "a measured one from the Crystallography Open Database"}, "values": {"r²SCAN_gap_without_the_coupling_eV": 1.09, "r²SCAN_gap_with_the_coupling_eV": 0.85, "valence_top_at": "zone-boundary point k = (1, 0, 0)", "conduction_bottom_at": "Γ", "valence_spin_splitting_meV": 0, "valence_spin_splitting_coefficient_α_eV_Å": 0, "conduction_spin_splitting_meV": 0, "conduction_spin_splitting_coefficient_α_eV_Å": 0}, "ground_state": {"method": "r²SCAN+rVV10", "program": "dft", "energy_above_hull_meV_per_atom": 0, "magnetic_order": "none"}, "notes_on_the_results": {"notes": ["Without the coupling, neither edge is a threefold level that lies clear of the other bands, so no split-off energy is given."]}, "run_times": {"this_property": ["r²SCAN single point (16 atoms, 24 k-points): 12 s on 4 vCPUs (AMD EPYC).", "r²SCAN single point (16 atoms, 120 k-points): 12 s on 16 vCPUs (AMD EPYC).", "r²SCAN single point with band energies, 2 runs (16 atoms, 24 k-points): 11 s (bands at 47 k-points) and 13 s (bands at 76 k-points) on 16 vCPUs (AMD EPYC).", "r²SCAN+SOC single point with band energies (16 atoms, 24 k-points, with a search for the band edges over many further k-points): 30 s on 16 vCPUs (AMD EPYC).", "Together these used 18 vCPU-minutes."]}}